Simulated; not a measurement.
{"formula": "Sr3MgPtO6", "space_group": "R-3c", "property": "lattice thermal conductivity", "of": {"temperature_K": 300}, "method": {"name": "the phonons' Boltzmann equation with three-phonon, four-phonon and isotope scattering, and wave-like tunnelling between branches, on forces from r²SCAN", "program": "The DFT code, phono3py 4.13 and FourPhonon 1.3, with our own scripts for the force constants", "known_error": "In our test of r²SCAN near 300 K on 44 crystals that are bonded in three dimensions, it lay typically 13% above single crystals' measured values and 50% above polycrystals', and one in ten was off by a factor of 2."}, "notes": ["The conductivity is a mean over directions, for the perfect lattice as it is at 0 K, whether or not that survives to this temperature.", "The force constants were fitted to the forces in 64 randomly displaced supercells, with Born charges found by perturbation theory with r²SCAN.", "The strongest bonds set the cubic forces' share, which says little of a loosely held atom.", "The carriers' medians are weighted by the heat that each mode carries, and that of the free path needn't be the product of the other two. These medians follow whichever modes still carry the heat, so more scattering can raise them.", "Branches are counted from the lowest at each wavevector.", "The phonons' mesh has 375 wavevectors, and a listed mode's share of the heat is that of all its equivalent wavevectors together. The modes nearest Γ also stand for the longer waves that the mesh misses, so their shares, and those of the lowest frequencies, depend on the mesh.", "Tunnelling between branches is in the conductivity, and is left out of the shares of the heat and of the medians.", "The grains' walls are taken to scatter every phonon. The values by axis within one grain have the bulk crystal's tunnelling.", "Wavevectors q are in the reciprocal axes of the conventional cell.", "The values leave out spin–orbit coupling.", "The remaining notes are on the crystal's structure and ground state.", "In our tests on compounds of Rh, Ir, Pd, Pt or Au with oxygen or a halogen, the gap in r²SCAN was typically 30 to 50% narrower than HSE06's, which may itself be too wide."], "structure": {"cell": {"a": 9.637, "c": 11.114}, "sites": [["Sr", "18e", 0.3655, 0, 0.25], ["Mg", "6a", 0, 0, 0.25], ["Pt", "6b", 0, 0, 0], ["O", "36f", 0.0211, 0.1724, 0.3841]], "relaxed_in": "r²SCAN", "starting_structure": "a measured one from the Crystallography Open Database"}, "values": {"conductivity_W_per_m_K": 5.3, "conductivity_by_axis_W_per_m_K": {"a": 4.7, "b": 4.7, "c": 6.5}, "isotopically_pure_conductivity_W_per_m_K": 5.3, "conductivity_in_100_nm_grains_W_per_m_K": 3.9, "conductivity_by_axis_within_one_100_nm_grain_W_per_m_K": {"a": 3.4, "b": 3.4, "c": 5.0}, "frequency_below_which_heat_is_carried_in_100_nm_grains_cm-1": {"50%": 84, "90%": 208}, "percent_of_heat_by_the_lowest_three_branches_in_100_nm_grains": 59, "lattice_thermal_diffusivity_mm2_per_s": 2.1, "isochoric_heat_capacity_MJ_per_m3_K": 2.5, "heat_carriers": {"median_free_path_nm": 28, "median_speed_km_per_s": 3.0, "median_lifetime_ps": 7.2, "percent_of_heat_capacity_that_carries_half_the_heat": 1.1}, "frequency_below_which_heat_is_carried_cm-1": {"50%": 70, "90%": 171}, "percent_of_heat_by_frequency_cm-1": {"0 to 50": 33, "50 to 100": 38, "100 to 150": 14, "150 to 200": 6, "200 to 250": 1, "250 to 300": 1, "300 to 350": 2, "over 350": 4}, "percent_of_heat_by_branch": {"1": 19, "2": 24, "3": 27, "4": 4, "5": 4, "6": 1, "7 to 66": 21}, "modes_that_carry_the_most_heat": [{"branch": 3, "at": "q = (1/5, 0, 0)", "equivalent_wavevectors": 6, "frequency_cm-1": 45, "speed_km_per_s": 5.5, "lifetime_ps": 26, "percent_of_heat": 7.0}, {"branch": 3, "at": "q = (0, 0, 1/5)", "equivalent_wavevectors": 2, "frequency_cm-1": 37, "speed_km_per_s": 6.1, "lifetime_ps": 37, "percent_of_heat": 3.1}, {"branch": 2, "at": "q = (1/5, 0, 0)", "equivalent_wavevectors": 6, "frequency_cm-1": 25, "speed_km_per_s": 3.2, "lifetime_ps": 30, "percent_of_heat": 2.7}, {"branch": 3, "at": "q = (0, 1/5, 1/5)", "equivalent_wavevectors": 6, "frequency_cm-1": 54, "speed_km_per_s": 5.2, "lifetime_ps": 13, "percent_of_heat": 2.6}, {"branch": 2, "at": "q = (1/5, 0, 1/5)", "equivalent_wavevectors": 6, "frequency_cm-1": 35, "speed_km_per_s": 3.5, "lifetime_ps": 29, "percent_of_heat": 2.5}, {"branch": 2, "at": "q = (0, 1/5, 1/5)", "equivalent_wavevectors": 6, "frequency_cm-1": 35, "speed_km_per_s": 3.5, "lifetime_ps": 28, "percent_of_heat": 2.5}, {"branch": 3, "at": "q = (1/5, 0, 1/5)", "equivalent_wavevectors": 6, "frequency_cm-1": 56, "speed_km_per_s": 5.3, "lifetime_ps": 12, "percent_of_heat": 2.5}, {"branch": 1, "at": "q = (1/5, 0, 0)", "equivalent_wavevectors": 6, "frequency_cm-1": 24, "speed_km_per_s": 3.0, "lifetime_ps": 30, "percent_of_heat": 2.3}], "heat_capacity_weighted_anharmonic_linewidth_percent_of_frequency": 1.9, "cubic_forces_at_classical_thermal_displacements_percent_of_harmonic": 15, "four_phonon_percent_of_heat_carrying_phonons_scattering": 5, "tunnelling_percent_of_conductivity": 8}, "ground_state": {"method": "r²SCAN", "program": "dft", "energy_above_hull_meV_per_atom": 0, "magnetic_order": "none"}, "notes_on_the_results": {"notes": ["The conductivity would be 5% higher without four-phonon scattering, and unchanged in the relaxation-time approximation.", "Our own correction for the longest sound waves, which phono3py's mesh samples poorly, gives 12% of the conductivity.", "Tunnelling isn't calculated again for the mean values without four-phonon scattering, with one isotope of each element and in grains, but is held at 0.45 W/(m K).", "By the fitted force constants, the lowest optical mode at Γ is 118 cm⁻¹, moving the atoms mostly along c, with 99% of its kinetic energy on Sr; and the lowest mode of the waves that double the cell, at q = (1/2, 0, 1/2), is 73 cm⁻¹, moving the atoms mostly perpendicular to c, with 49% of its kinetic energy on Sr, 32% on Pt and 15% on O.", "A separate calculation of its harmonic spectrum, by frozen waves, found no imaginary mode at its own wavevectors."]}, "run_times": {"this_property": ["Drawing of randomly displaced supercells: 2 s on 4 vCPUs (AMD EPYC).", "r²SCAN single point, 56 runs: from 11 s (66 atoms, 2×2×2 k-mesh) to 34 s (110 atoms, 2×2×2 k-mesh) on 16 vCPUs (AMD EPYC), summing to 17 min.", "r²SCAN single point, 12 runs (66 atoms, 4 k-points): 25 to 34 s each on 4 vCPUs (AMD EPYC), summing to 5.6 min.", "r²SCAN DFPT permittivity and Born charges with their ground state (22 atoms, 32 k-points, further k-points of its own for the field's response): 15 s on 16 vCPUs (AMD EPYC).", "phono3py and FourPhonon, phonon Boltzmann transport with three-phonon scattering and randomly sampled four-phonon processes, after a fit of force constants to given forces (22 atoms, 375 three-phonon q-points): 5.6 min on 16 vCPUs (AMD EPYC).", "Together these used 6.4 vCPU-hours."]}}